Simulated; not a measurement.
{"formula": "K2InBiO", "space_group": "P2_1/m", "property": "spin–orbit splittings at the band edges", "method": {"name": "r²SCAN with spin–orbit coupling", "program": "dft", "known_error": "In our tests on 11 semiconductors with no atom heavier than tellurium, r²SCAN's split-off energies were typically 5% under the measured ones (in Carrier and Wei, arXiv:cond-mat/0403409), while its gaps are usually too narrow, and its spin splittings have had only one test against measurement (Sakano et al., arXiv:1205.3005)."}, "notes": ["The bands, and so the gap, were made self-consistent with spin–orbit coupling, with no atom moved.", "The crystal has an inversion, which with time reversal keeps every level twofold, so no band's spins are split.", "The remaining notes are on the crystal's structure and ground state.", "The ground state's two gaps alone don't show whether spin–orbit coupling has inverted the bands.", "Without spin–orbit coupling, the gap in r²SCAN+rVV10 of a compound of Pb, Bi or Po can be far wider than the real one, as it is in PbTe and Bi₂Te₃.", "With spin–orbit coupling a gap in r²SCAN+rVV10 is usually too narrow, unless the bands are inverted, so it needn't be nearer the real one than the gap without."], "caution": "Some of these results are doubtful; see the notes after them.", "structure": {"cell": {"a": 8.345, "b": 4.497, "c": 8.584, "beta": 113.28}, "sites": [["K", "2e", 0.0905, 0.25, 0.3904], ["K", "2e", 0.6423, 0.25, 0.2389], ["In", "2e", 0.1247, 0.25, 0.9319], ["Bi", "2e", 0.7278, 0.25, 0.8385], ["O", "2e", 0.1432, 0.25, 0.7019]], "relaxed_in": "r²SCAN+rVV10", "starting_structure": "a calculated one from the Alexandria database"}, "values": {"r²SCAN_gap_without_the_coupling_eV": 0.61, "r²SCAN_gap_with_the_coupling_eV": 0.35, "valence_top_at": "Γ", "conduction_bottom_at": "Γ", "valence_spin_splitting_meV": 0, "valence_spin_splitting_coefficient_α_eV_Å": 0, "conduction_spin_splitting_meV": 0, "conduction_spin_splitting_coefficient_α_eV_Å": 0}, "ground_state": {"method": "r²SCAN+rVV10", "program": "dft", "energy_above_hull_meV_per_atom": 70, "magnetic_order": "none"}, "notes_on_the_results": {"notes": ["In so narrow a gap the coupling may have inverted the bands, which this calculation doesn't check.", "Without the coupling, neither edge is a threefold level that lies clear of the other bands, so no split-off energy is given."]}, "run_times": {"this_property": ["r²SCAN single point, 2 runs (10 atoms): 21 s (32 k-points) and 27 s (140 k-points) on 4 vCPUs (Intel Xeon).", "r²SCAN single point with band energies (10 atoms, 80 k-points, bands at 141 k-points): 16 s on 16 vCPUs (Intel Xeon).", "r²SCAN single point with band energies (10 atoms, 80 k-points, bands at 5 k-points): 21 s on 4 vCPUs (Intel Xeon).", "r²SCAN+SOC single point with band energies (10 atoms, 54 k-points, with a search for the band edges over many further k-points): 19 s on 16 vCPUs (Intel Xeon).", "Together these used 14 vCPU-minutes."]}}